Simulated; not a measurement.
{"formula": "Ca6S5", "space_group": "C2/m", "property": "dielectric response", "method": {"name": "r²SCAN perturbation theory for the field, and r²SCAN+rVV10 finite displacements for the vibrations, at 0 K", "program": "dft", "known_error": "In our tests against measurements, in r²SCAN, electronic permittivities of main-group and closed-shell compounds were typically 4% too high (65 crystals), and static ones under 20 were 4% off (85, mostly measured at room temperature)."}, "notes": ["In our tests on crystals that have gaps under 1.5 eV and no Pb or Bi, the electronic permittivity was up to 40% off.", "The indices and the reflectance, at normal incidence, hold well below the gap and above the vibrations, and the polarisability is by Clausius and Mossotti's relation. A single permittivity is a mean over directions, and the single index and the reflectance follow from the mean electronic permittivity. The principal indices are listed lowest first, and the birefringence is their spread.", "Tensors have x along a and y in the plane of a and b, and a Born tensor is that of the atom at its site's listed position, with a row for each direction of the field. An element's sites are numbered in the structure's order.", "The listed frequencies are harmonic, at Γ and transverse, with each degenerate set given once. Stability away from Γ wasn't calculated."], "caution": "Some of these results are doubtful; see the notes after them.", "values": {"static_permittivity": 12.5, "electronic_permittivity": 6.53, "ionic_permittivity": 6.01, "refractive_index": 2.56, "principal_refractive_indices": [2.55, 2.557, 2.562], "birefringence": 0.011, "reflectance_below_the_gap": 0.192, "electronic_polarisability_Å3_per_formula_unit": 42.0, "static_permittivity_tensor": [[12.6, 0, 0], [0, 12.6, 0], [0, 0, 12.5]], "electronic_permittivity_tensor": [[6.55, 0, 0.02], [0, 6.54, 0], [0.02, 0, 6.52]], "born_charges_e": [{"site": "Ca1", "mean": 2.13, "tensor": [[2.17, 0, 0.02], [0, 2.04, 0], [0.02, 0, 2.17]]}, {"site": "Ca2", "mean": 2.17, "tensor": [[2.15, 0.01, -0.01], [-0.13, 2.22, 0.01], [-0.02, 0.03, 2.14]]}, {"site": "S1", "mean": -2.55, "tensor": [[-2.59, 0, -0.44], [0, -2.23, 0], [-0.43, 0, -2.84]]}, {"site": "S2", "mean": -2.54, "tensor": [[-2.3, 0, 0.22], [0, -2.47, 0], [0.22, 0, -2.85]]}, {"site": "S3", "mean": -2.65, "tensor": [[-2.88, 0, 0.01], [0, -2.89, 0], [0.01, 0, -2.19]]}], "infrared_active_frequencies_cm-1": [151, 158, 159, 161, 205, 208, 216, 220, 227, 233, 243, 243, 246, 255, 264], "permittivity_that_each_adds": [0.23, 0.2, 0.14, 0.01, 0.04, 0.02, 0.48, 0.11, 0.58, 0.95, 1.17, 1.24, 0.83, 0.0, 0.0], "other_optical_frequencies_cm-1": [130, 140, 159, 166, 166, 168, 185, 205, 215, 224, 244, 252, 256, 262, 271], "highest_polar_longitudinal_frequency_cm-1": 325}, "structure": {"cell": {"a": 6.927, "b": 11.999, "c": 6.929, "beta": 109.49}, "sites": [["Ca", "4i", 0.2511, 0, 0.7496], ["Ca", "8j", 0.249, 0.334, 0.749], ["S", "2a", 0, 0, 0], ["S", "4g", 0, 0.3328, 0], ["S", "4h", 0, 0.1665, 0.5]], "relaxed_in": "r²SCAN+rVV10", "starting_structure": "a calculated one from the Alexandria database"}, "ground_state": {"method": "r²SCAN+rVV10", "program": "dft", "energy_above_hull_meV_per_atom": 44, "magnetic_order": "none"}, "notes_on_the_results": {"notes": ["The least direct gap is only 0.54 eV in r²SCAN+rVV10, whose gaps are usually too narrow, so the electronic permittivity and the figures that grow with it may be too large. In our tests r²SCAN's ε∞ was 7% above measurement in GaAs, but 29% in Cu₂O, whose band edge has d states.", "Of the 6.01 that the ions add to the mean permittivity, 1.24 comes from the vibration at 243 cm⁻¹ (kinetic energy 54% Ca and 46% S), 1.17 from that at 243 cm⁻¹ (60% S and 40% Ca) and 0.95 from that at 233 cm⁻¹ (72% S and 28% Ca). The lowest vibration that adds 0.1 or more is at 151 cm⁻¹ (73% Ca and 27% S), and adds 0.23. The polar vibrations' mean frequency, weighted by what each adds and taken over inverse squares, is 222 cm⁻¹.", "The lowest optical vibration's kinetic energy is 89% Ca and 11% S, and the highest one's 94% Ca.", "The structure's symmetry forbids piezoelectricity.", "The remaining notes are on the crystal's structure and ground state.", "In r²SCAN+rVV10, a gap as narrow as this crystal's is often half the real one, or less."]}, "run_times": {"this_property": ["r²SCAN+rVV10 finite-difference Γ-point phonons with their ground state (11 atoms, 160 k-points): 2.3 min on 16 vCPUs (Intel Xeon).", "r²SCAN DFPT permittivity and Born charges with their ground state (11 atoms, 160 k-points, further k-points of its own for the field's response): 53 s on 16 vCPUs (AMD EPYC).", "Together these used 51 vCPU-minutes."]}}